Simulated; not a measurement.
{"formula": "EuTaO4", "space_group": "C2/c", "property": "band gap", "method": {"name": "HSE06, without phonons or spin–orbit coupling", "program": "dft", "known_error": "We have no test on trivalent europium, whose empty 4f level may set the gap, and in our tests on three chalcogenides of divalent europium, whose gaps start from 4f levels, HSE06 was 1 to 1.5 eV narrower than the measured gap."}, "notes": ["The least direct gap is taken within one spin.", "Spin–orbit coupling, which is left out, splits a partly filled f shell, and may change this gap markedly.", "Coordinates of k are in the reciprocal axes of the conventional cell.", "The remaining notes are on the crystal's structure and ground state.", "r²SCAN puts Eu's filled 4f levels too high, which narrows the gap of a compound of divalent Eu or closes it, and its volume can be 5% too small. It also binds trivalent Eu too weakly, by about 0.6 eV for each Eu atom beyond its usual error, in our test against measurement.", "r²SCAN can choose the wrong magnetic order, or give one to a crystal that really has none."], "caution": "The crystal's structure or ground state is in some doubt; see the notes after the results.", "values": {"band_gap_eV": 3.39, "gap_type": "indirect, but nearly direct", "valence_top_at": "Γ", "conduction_bottom_at": "zone-boundary point k = (0, 1, 0)", "least_direct_gap_eV": 3.41, "least_direct_gap_at": "Γ", "band_gap_with_spin_orbit_eV": null}, "structure": {"cell": {"a": 7.081, "b": 11.075, "c": 5.104, "beta": 130.32}, "sites": [["Eu", "4e", 0, 0.131, 0.25], ["Ta", "4e", 0, 0.6011, 0.25], ["O", "8f", 0.1551, 0.2904, 0.6639], ["O", "8f", 0.2373, 0.4695, 0.2049]], "relaxed_in": "r²SCAN", "starting_structure": "a calculated one from the Materials Project"}, "ground_state": {"method": "r²SCAN", "program": "dft", "energy_above_hull_meV_per_atom": 0, "band_gap_eV": 0.58, "band_gap_with_spin_orbit_eV": 0.55, "magnetic_order": "ferromagnetic", "kind_of_order_is_decided_in_this_method": false}, "notes_on_the_results": {"notes": ["Both edges belong to the majority spin.", "HSE06 with spin–orbit coupling isn't set up here for magnets. The change that the coupling makes in r²SCAN would leave a gap of 3.36 eV, but what it does to this partly filled shell there needn't hold in HSE06.", "The remaining notes are on the crystal's structure and ground state.", "Its Eu has a moment of about 6 μB, which marks it as trivalent, or nearly so. The real trivalent ion has no moment in its ground state, since its orbital moment, which is left out here, cancels its spin. r²SCAN also puts its one empty majority-spin 4f level at or just above the Fermi level, which closes any real gap or makes it far too narrow.", "The magnetic order is undecided, since the lowest states are too close to rank with confidence.", "The gap depends on the order: in r²SCAN and on the same k-points, another state, with opposed spins and no net moment, has a gap that is 0.23 eV wider."]}, "run_times": {"this_property": ["HSE06 single point with band energies (12 atoms, 45 k-points, bands at 11 k-points, spin-polarised): 37 s on 16 vCPUs (AMD EPYC)."]}}